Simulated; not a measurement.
{"formula": "Ba2CoCl6", "space_group": "P2_1/c", "property": "band gap", "method": {"name": "HSE06, without phonons or spin–orbit coupling", "program": "dft", "known_error": "In our tests on 44 magnetic insulators of 3d metals, HSE06 missed the measured gap, mostly an edge of absorption, by 0.7 eV on average, and was usually too wide."}, "notes": ["Excitations within a partly filled d shell can absorb light far below this gap.", "Coordinates of k are in the reciprocal axes of the conventional cell.", "The remaining notes are on the crystal's structure and ground state.", "r²SCAN+U+rVV10 can choose the wrong magnetic order, or give one to a crystal that really has none."], "caution": "The crystal's structure or ground state is in some doubt; see the notes after the results.", "structure": {"cell": {"a": 9.058, "b": 8.08, "c": 15.588, "beta": 125.18}, "sites": [["Ba", "4e", 0.0257, 0.2204, 0.4055], ["Ba", "4e", 0.4332, 0.1061, 0.2961], ["Co", "4e", 0.2996, 0.6425, 0.4317], ["Cl", "4e", 0.0102, 0.0783, 0.2055], ["Cl", "4e", 0.2113, 0.1032, 0.6357], ["Cl", "4e", 0.249, 0.5679, 0.5701], ["Cl", "4e", 0.286, 0.5735, 0.961], ["Cl", "4e", 0.3634, 0.7304, 0.3034], ["Cl", "4e", 0.3695, 0.149, 0.9253]], "relaxed_in": "r²SCAN+U+rVV10 (U = 2.3 eV on Co)", "starting_structure": "a measured one from the Crystallography Open Database"}, "values": {"band_gap_eV": 4.28, "gap_type": "indirect, but nearly direct", "valence_top_at": "zone-boundary point k = (0.5, 0.5, 0)", "conduction_bottom_at": "Γ", "least_direct_gap_eV": 4.31, "least_direct_gap_at": "zone-boundary point k = (0.5, 0.5, 0)", "sizes_of_the_largest_moments_within_atomic_spheres_μB": {"Co": 2.67}}, "ground_state": {"method": "r²SCAN+U+rVV10", "program": "dft", "energy_above_hull_meV_per_atom": 8, "band_gap_eV": 3.22, "magnetic_order": "antiferromagnetic", "kind_of_order_is_decided_in_this_method": false}, "notes_on_the_results": {"notes": ["The remaining notes are on the crystal's structure and ground state.", "The magnetic order is undecided, since the lowest states are too close to rank with confidence."]}, "run_times": {"this_property": ["HSE06 single point with band energies (36 atoms, 4 k-points, bands at 4 k-points, spin-polarised): 66 s on 32 vCPUs (AMD EPYC)."]}}